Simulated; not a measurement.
{"material": "amorphous SiO₂/largely crystalline HfO₂ with an oxide layer of 50% La and 50% Na", "family": "dipole layers between amorphous silica and largely crystalline hafnia", "design": {"dopant": "Na", "codopant": "La", "share": 50}, "added_cations_1e14_per_cm2": {"La": 3.63, "Na": 3.63}, "method": "Learned potentials made this structure. NEP89 quenched the two films, and PET-MAD relaxed them, and then, with every mass set to 25 u, melted the middle of the stack at 5000 K, held it at 3200 K for 4.5 ps, cooled it to 1400 K in 9 ps and then to 100 K, and relaxed it. r²SCAN at 500 eV (PAW, Γ point, dipole correction) then relaxed it for up to 12 steps, towards 0.12 eV/Å. Atoms tagged 0 stayed where the potentials put them, and those tagged 2 moved as one body. The undoped stacks' and crystalline oxides' values were calculated beforehand in the DFT code, with the same PAW files. A threshold shift is the vacuum step of a blank, which is the same stack with a layer of HfO₂, less this stack's.", "check_against_measurements": "This method missed its check: for six elements, differences between mean shifts were 0.32 V off, where 0.25 was allowed and predicting no change gives 0.44. That supports a large change's direction, and not its size. The other quantities are unchecked. No measured shift was compared for Na.", "limits": "There is no silicon channel, gate metal or fixed charge, and the layer was put at the interface by hand. The potentials have no explicit long-range electrostatics. PET-MAD's energies favour large dipoles more than r²SCAN's do, so it probably exaggerates differences between layers. The slab's free faces can set its gap. The melt's height is fixed by an assumed volume for each oxide, which the added thickness mostly repeats.", "note": "This is one small glass. Its step scatters from glass to glass by 0.6 to 1.2 V, depending on the layer, so only the mean of many is a prediction. A state's shares are as the DFT code divides it among the atoms, and another division would give other shares.", "zero_of_the_shifts": "The blank only adds HfO₂ to HfO₂, which should shift nothing, yet its vacuum step lies 0.26 ± 0.05 V from that of the stack with no layer, for an unknown cause. So the zero of these shifts is unsure by about that much, and those from the blank were mostly more negative than the measured ones.", "threshold_shift_of_all_cells_V": {"mean": -1.167, "standard_error": 0.083, "cells": 125, "mean_from_the_stack_with_no_layer": -0.897}, "r2SCAN": {"vacuum_step_hafnia_less_silica_eV": 0.19, "slab_gap_eV": 4.103, "highest_filled_state_shares": {"O": 0.95, "Si": 0.0, "Hf": 0.04, "La": 0.0, "Na": 0.0}, "lowest_empty_state_shares": {"O": 0.58, "Si": 0.1, "Hf": 0.22, "La": 0.03, "Na": 0.07}, "threshold_shift_V": -1.779, "largest_force_left_eV_per_angstrom": 0.088, "dopants": {"La": {"effective_coordination_number": 5.17, "oxygen_bond_angstrom": 2.399, "share_of_its_oxygens_on_Si": 0.47, "share_of_its_oxygens_on_Hf": 0.53}, "Na": {"effective_coordination_number": 4.38, "oxygen_bond_angstrom": 2.418, "share_of_its_oxygens_on_Si": 0.41, "share_of_its_oxygens_on_Hf": 0.59}}, "Si_O_Si_bridges": 43, "oxygens_on_one_Si": 10, "O_O_bonds": 0}, "structure_from_the_learned_potentials": {"cell_angstrom": [10.5, 10.5, 29.0], "elements": "O Si O O Si O O O O O O O Si Si O O Si Si O O Si O O O O O O Si Si O Si Si O Si Si Si O Si O O O Si Si O O O O O Si Si O O Si Si O O O O O O Si O O O O Si O O O O Si O O O O Hf O O Hf O O O O O O O Hf O O O O O O Hf O O O O Hf O O O Hf Hf O O Hf Hf O O O O O O O O Hf O Hf O Hf Hf O Hf O Hf O Hf O Hf Hf O Hf O O Hf O Hf Hf O O Hf O Hf O O La O O O Na O La Na Na Na La La O O", "tags": "1110101000100111000001001001111110110001010111110001001000010100101100101222221122111122212121221122121111222111111212221222212121112121222112111111111111111111", "positions_angstrom": [[2.658, 5.162, 10.613], [1.605, 7.74, 11.759], [10.341, 1.646, 10.807], [10.174, 3.996, 5.34], [6.739, 7.544, 16.971], [6.128, 1.006, 5.818], [5.818, 1.63, 10.378], [4.032, 7.667, 8.442], [0.287, 7.834, 7.656], [8.171, 8.088, 8.006], [5.149, 9.384, 12.979], [9.475, 1.37, 5.732], [5.433, 10.312, 6.712], [2.94, 3.966, 9.545], [9.691, 8.573, 10.023], [8.775, 10.343, 11.772], [9.619, 8.668, 8.406], [2.504, 10.096, 6.974], [2.319, 4.42, 5.719], [2.261, 8.677, 6.172], [0.765, 8.012, 6.112], [7.045, 6.843, 10.146], [1.303, 0.606, 6.601], [10.314, 9.224, 5.501], [7.326, 5.642, 12.728], [5.412, 8.695, 6.395], [7.575, 3.194, 5.642], [2.039, 4.991, 12.162], [4.451, 8.346, 12.038], [3.934, 3.013, 10.342], [6.455, 5.961, 11.418], [8.752, 1.315, 11.04], [10.038, 4.198, 9.995], [4.936, 7.294, 7.137], [5.355, 3.048, 11.138], [0.514, 3.085, 10.628], [6.409, 2.52, 7.944], [6.594, 1.3, 9.006], [6.242, 6.45, 7.584], [1.667, 2.935, 9.478], [8.523, 5.543, 8.564], [9.511, 8.903, 11.611], [10.264, 0.127, 6.385], [8.108, 1.126, 9.551], [1.141, 3.615, 12.037], [2.932, 8.068, 12.636], [6.018, 4.495, 10.76], [5.148, 6.912, 11.798], [9.132, 2.937, 6.049], [0.816, 5.0, 5.972], [6.099, 10.469, 8.195], [1.952, 7.791, 10.172], [6.217, 2.586, 6.319], [9.75, 4.507, 8.438], [1.024, 6.306, 12.223], [9.269, 3.171, 7.653], [0.504, 5.069, 7.57], [4.152, 6.164, 6.261], [0.719, 6.55, 5.408], [4.108, 9.141, 10.592], [3.755, 4.588, 6.492], [2.992, 4.993, 13.429], [2.544, 9.824, 8.566], [3.454, 4.271, 8.055], [0.578, 8.935, 12.142], [7.463, 6.754, 8.577], [5.181, 2.831, 12.683], [8.054, 2.286, 12.06], [3.888, 0.28, 6.572], [4.923, 3.544, 5.993], [3.15, 8.552, 9.419], [9.679, 10.195, 7.848], [8.292, 0.042, 15.913], [2.805, 2.434, 21.64], [0.08, 2.426, 21.834], [4.21, 7.676, 22.13], [2.838, 0.677, 23.591], [8.089, 0.678, 23.591], [10.12, 10.293, 16.513], [6.375, 5.609, 19.211], [0.073, 5.923, 21.839], [8.083, 4.177, 23.605], [9.754, 4.24, 20.046], [4.069, 4.257, 20.028], [2.36, 6.466, 18.865], [7.041, 7.954, 15.428], [9.456, 4.173, 22.13], [2.834, 4.175, 23.6], [0.399, 0.671, 23.649], [10.417, 5.987, 18.27], [2.797, 5.92, 21.643], [5.6, 4.754, 15.324], [8.047, 5.92, 21.644], [8.384, 5.737, 19.244], [8.056, 2.436, 21.644], [0.08, 9.421, 21.831], [5.166, 7.303, 17.399], [4.409, 7.974, 19.926], [1.547, 2.425, 23.222], [8.086, 7.674, 23.595], [0.768, 0.799, 15.287], [5.645, 7.68, 23.66], [3.56, 4.994, 15.452], [8.58, 9.414, 19.404], [0.11, 8.368, 15.805], [10.238, 9.231, 18.284], [4.21, 4.177, 22.129], [6.798, 2.429, 23.227], [5.326, 9.425, 21.838], [7.932, 3.825, 18.504], [9.671, 0.585, 20.11], [5.385, 2.484, 17.752], [7.653, 6.12, 17.102], [1.754, 3.507, 18.622], [4.226, 4.721, 17.535], [0.395, 7.674, 23.655], [6.337, 4.294, 17.208], [5.649, 0.677, 23.652], [9.461, 7.672, 22.127], [5.642, 4.177, 23.658], [6.632, 1.08, 16.74], [4.215, 0.679, 22.126], [2.834, 7.674, 23.597], [6.793, 5.926, 23.23], [5.331, 2.43, 21.837], [3.674, 2.813, 18.774], [5.323, 5.928, 21.844], [4.141, 9.488, 18.529], [2.804, 9.424, 21.642], [1.17, 5.091, 19.617], [1.178, 7.456, 17.35], [7.36, 8.515, 18.12], [1.546, 9.421, 23.222], [9.48, 4.424, 14.722], [8.056, 9.424, 21.642], [8.955, 2.216, 19.126], [0.392, 4.172, 23.656], [9.466, 0.673, 22.124], [6.796, 9.426, 23.224], [3.693, 0.801, 19.393], [5.227, 10.191, 17.101], [1.542, 5.921, 23.226], [10.088, 1.707, 17.599], [4.477, 6.154, 19.06], [2.422, 9.027, 17.743], [7.429, 2.927, 16.205], [7.16, 9.813, 13.883], [6.127, 1.115, 14.778], [2.764, 3.253, 15.683], [7.641, 0.773, 18.615], [1.328, 10.196, 19.858], [8.704, 8.033, 12.666], [8.88, 6.52, 14.512], [1.756, 9.294, 14.407], [4.031, 1.814, 14.357], [3.39, 0.879, 10.208], [7.17, 3.377, 13.912], [0.476, 3.077, 15.886], [2.152, 6.321, 16.053], [9.097, 7.55, 20.045]]}, "structure_after_r2SCAN": {"cell_angstrom": [10.5, 10.5, 29.0], "elements": "O Si O O Si O O O O O O O Si Si O O Si Si O O Si O O O O O O Si Si O Si Si O Si Si Si O Si O O O Si Si O O O O O Si Si O O Si Si O O O O O O Si O O O O Si O O O O Si O O O O Hf O O Hf O O O O O O O Hf O O O O O O Hf O O O O Hf O O O Hf Hf O O Hf Hf O O O O O O O O Hf O Hf O Hf Hf O Hf O Hf O Hf O Hf Hf O Hf O O Hf O Hf Hf O O Hf O Hf O O La O O O Na O La Na Na Na La La O O", "tags": "1110101000100111000001001001111110110001010111110001001000010100101100101222221122111122212121221122121111222111111212221222212121112121222112111111111111111111", "positions_angstrom": [[2.571, 5.188, 10.49], [1.55, 7.712, 11.742], [10.404, 1.562, 10.681], [10.174, 3.996, 5.34], [6.94, 7.361, 16.716], [6.128, 1.006, 5.818], [5.81, 1.681, 10.349], [4.032, 7.667, 8.442], [0.287, 7.834, 7.656], [8.171, 8.088, 8.006], [4.853, 9.49, 13.086], [9.475, 1.37, 5.732], [5.433, 10.312, 6.712], [2.921, 3.942, 9.518], [9.7, 8.598, 10.004], [8.78, 10.389, 11.754], [9.619, 8.668, 8.406], [2.504, 10.096, 6.974], [2.319, 4.42, 5.719], [2.261, 8.677, 6.172], [0.765, 8.012, 6.112], [7.025, 6.886, 10.124], [1.303, 0.606, 6.601], [10.314, 9.224, 5.501], [7.452, 5.592, 12.609], [5.412, 8.695, 6.395], [7.575, 3.194, 5.642], [2.015, 4.976, 12.048], [4.386, 8.362, 12.082], [3.893, 3.029, 10.386], [6.487, 5.996, 11.408], [8.804, 1.311, 10.929], [10.054, 4.166, 9.976], [4.936, 7.294, 7.137], [5.352, 3.114, 11.117], [0.534, 3.026, 10.556], [6.409, 2.52, 7.944], [6.594, 1.3, 9.006], [6.242, 6.45, 7.584], [1.673, 2.9, 9.392], [8.523, 5.543, 8.564], [9.514, 8.944, 11.577], [10.264, 0.127, 6.385], [8.108, 1.043, 9.481], [1.172, 3.562, 11.956], [2.893, 7.931, 12.607], [5.926, 4.592, 10.708], [5.29, 7.036, 11.926], [9.132, 2.937, 6.049], [0.816, 5.0, 5.972], [6.099, 10.469, 8.195], [1.923, 7.792, 10.155], [6.217, 2.586, 6.319], [9.75, 4.507, 8.438], [0.95, 6.261, 12.166], [9.269, 3.171, 7.653], [0.504, 5.069, 7.57], [4.152, 6.164, 6.261], [0.719, 6.55, 5.408], [4.091, 9.115, 10.608], [3.755, 4.588, 6.492], [3.094, 5.001, 13.191], [2.544, 9.824, 8.566], [3.454, 4.271, 8.055], [0.562, 8.928, 12.117], [7.463, 6.754, 8.577], [5.258, 2.864, 12.654], [8.152, 2.448, 11.77], [3.888, 0.28, 6.572], [4.923, 3.544, 5.993], [3.133, 8.544, 9.42], [9.679, 10.195, 7.848], [8.485, -0.126, 15.59], [3.174, 2.199, 21.247], [0.448, 2.19, 21.442], [4.578, 7.44, 21.737], [3.206, 0.442, 23.198], [8.458, 0.442, 23.199], [10.332, 10.134, 16.154], [6.561, 5.547, 18.838], [0.442, 5.687, 21.446], [8.452, 3.941, 23.213], [10.014, 4.012, 19.658], [4.45, 3.989, 19.67], [2.499, 6.357, 18.578], [7.241, 7.764, 15.179], [9.825, 3.937, 21.738], [3.202, 3.939, 23.208], [0.768, 0.435, 23.257], [10.606, 5.71, 17.808], [3.166, 5.684, 21.25], [5.807, 4.636, 15.102], [8.416, 5.685, 21.252], [8.585, 5.541, 18.923], [8.425, 2.201, 21.252], [0.449, 9.185, 21.438], [5.34, 7.25, 17.104], [4.656, 7.779, 19.571], [1.916, 2.19, 22.83], [8.455, 7.438, 23.203], [1.078, 0.638, 15.062], [6.014, 7.445, 23.267], [3.77, 4.858, 15.174], [8.869, 9.205, 19.073], [0.291, 8.18, 15.463], [10.52, 9.054, 17.913], [4.578, 3.941, 21.737], [7.167, 2.193, 22.834], [5.695, 9.19, 21.446], [7.993, 3.629, 18.393], [9.968, 0.373, 19.72], [5.498, 2.317, 17.414], [7.862, 5.946, 16.816], [2.037, 3.282, 18.308], [4.399, 4.666, 17.221], [0.764, 7.438, 23.262], [6.482, 4.154, 16.997], [6.018, 0.441, 23.26], [9.83, 7.436, 21.734], [6.011, 3.941, 23.266], [6.88, 0.979, 16.469], [4.584, 0.443, 21.734], [3.203, 7.438, 23.205], [7.162, 5.69, 22.838], [5.699, 2.194, 21.445], [3.887, 2.467, 18.586], [5.692, 5.693, 21.451], [4.47, 9.171, 18.027], [3.173, 9.188, 21.249], [1.338, 4.888, 19.184], [1.357, 7.295, 17.021], [7.561, 8.345, 17.852], [1.915, 9.185, 22.83], [9.703, 4.318, 14.476], [8.425, 9.188, 21.25], [9.118, 2.019, 18.857], [0.761, 3.937, 23.264], [9.835, 0.437, 21.732], [7.165, 9.19, 22.832], [4.023, 0.466, 19.072], [5.467, 10.039, 16.599], [1.911, 5.685, 22.834], [10.202, 1.548, 17.267], [4.622, 5.93, 18.8], [2.719, 8.832, 17.234], [7.678, 2.825, 16.049], [7.084, 9.609, 13.752], [6.411, 1.117, 14.505], [2.967, 3.133, 15.347], [7.815, 0.568, 18.354], [1.694, 9.926, 19.471], [8.656, 8.026, 12.53], [9.197, 6.453, 14.298], [2.521, 9.152, 14.669], [4.235, 1.584, 14.19], [3.468, 0.853, 10.38], [7.379, 3.333, 13.764], [0.69, 2.935, 15.62], [2.351, 6.186, 15.746], [9.449, 7.33, 19.655]]}, "run_times": ["melt and quench of 2 cells with the learned potential PET-MAD, 64 runs (160 atoms): 2,275 to 6,032 s each on 4 vCPUs (AMD EPYC, Intel Xeon).", "r²SCAN relaxation, 125 runs (160 atoms): 146 to 963 s each on 16 vCPUs (AMD EPYC, Intel Xeon).", "HSE06 single point, 4 runs (160 atoms): 442 to 851 s each on 16 vCPUs (AMD EPYC, Intel Xeon)."]}